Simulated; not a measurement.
{"formula": "La5CuZn4", "space_group": "P4/mmm", "property": "relaxed structure and formation energy", "method": {"name": "r²SCAN", "program": "dft", "known_error": "On alloys and other crystals with few anions or none in our tests, it missed measured formation enthalpies by 0.05 eV per atom and volumes by 1.5% on average. Its competing phases and elements may have used any of our builds. Put on one zero, their energies agreed within 0.13 meV per atom in nine of ten, but about one magnetic run in fifty ended in another state."}, "notes": ["A learned potential took the relaxation's first steps, and DFT finished it. No distortion of lower symmetry was looked for, except any that an order of spins or orbitals brings, so the crystal may be unstable against one.", "The hull is built from a list of measured and predicted phases of these elements, in the same method. Most of those were relaxed by a learned potential and then loosely by DFT, which in a few left the potential's cell as it was.", "In our tests the cohesive energies of 22 transition metals missed by 0.4 eV per atom on average, and a compound carries its elements' errors in proportion.", "The states at the Fermi level are averaged over about 0.1 eV.", "A label such as La1 counts that element's sites, in the structure's order.", "The formation energy is relative to double hcp La, fcc Cu and hcp Zn.", "Our list of phases has no other structure of this formula, so none was compared."], "structure": {"cell": {"a": 3.74, "c": 18.585}, "sites": [["La", "1a", 0, 0, 0], ["La", "2g", 0, 0, 0.202], ["La", "2g", 0, 0, 0.4042], ["Cu", "1d", 0.5, 0.5, 0.5], ["Zn", "2h", 0.5, 0.5, 0.1009], ["Zn", "2h", 0.5, 0.5, 0.3022]], "relaxed_in": "r²SCAN", "before_relaxation": {"source": "a calculated one from the Alexandria database", "space_group": "P4/mmm", "cell": {"a": 3.757, "c": 18.602}, "sites": [["La", "1a", 0, 0, 0], ["La", "2g", 0, 0, 0.2022], ["La", "2g", 0, 0, 0.4043], ["Cu", "1d", 0.5, 0.5, 0.5], ["Zn", "2h", 0.5, 0.5, 0.1013], ["Zn", "2h", 0.5, 0.5, 0.3012]]}}, "values": {"formation_energy_eV_per_atom": -0.285, "energy_above_hull_meV_per_atom": 11, "cohesive_energy_eV_per_atom": 3.23, "band_gap_eV": 0.0, "states_at_fermi_level_per_eV_per_atom": 0.94, "unenhanced_sommerfeld_coefficient_mJ_per_K2_per_mol_of_atoms": 2.21, "density_g_per_cm3": 6.51, "volume_Å3_per_atom": 25.99, "magnetic_order": "none", "dimensions_of_bonding": 3, "is_polar": false, "nearest_neighbours_Å": {"La–Cu": 3.19, "La–Zn": 3.23}, "neighbours": {"La1": "8 Zn at 3.24 Å and 6 La (4 at 3.74 and 2 at 3.75 Å)", "La2": "8 Zn (4 at 3.23 and 4 at 3.24 Å) and 6 La (4 at 3.74, 1 at 3.75 and 1 at 3.76 Å)", "La3": "4 Cu at 3.19 Å, 4 Zn at 3.25 Å and 6 La (1 at 3.56, 4 at 3.74 and 1 at 3.76 Å)", "Cu": "8 La at 3.19 Å [cube]", "Zn1": "8 La at 3.24 Å [cube]", "Zn2": "8 La (4 at 3.23 and 4 at 3.25 Å)"}, "shortest_distances_of_other_pairs_Å": {"Cu–Zn": 3.68, "Cu–Cu": 3.74, "Zn–Zn": 3.74}, "lowest_mixture_of_other_formulas": [{"formula": "LaZn", "space_group": "Pm-3m", "share_of_atoms": 0.7, "formation_energy_eV_per_atom": -0.329, "structure_is_from": "the Materials Project"}, {"formula": "LaCu2", "space_group": "P6/mmm", "share_of_atoms": 0.15, "formation_energy_eV_per_atom": -0.195, "structure_is_from": "the Materials Project"}, {"formula": "La2Zn", "space_group": "I4/mmm", "share_of_atoms": 0.15, "formation_energy_eV_per_atom": -0.242, "structure_is_by_analogy": true}], "energy_above_that_mixture_meV_per_atom": 11}, "notes_on_the_results": {"notes": ["The relaxed crystal is itself among the listed phases, one from Alexandria.", "No lower state came from starting with parallel or opposed spins."]}, "run_times": {"relaxation_and_ground_state": ["The learned potential PET-MAD, first guess at the structure, which DFT may not use (10 atoms): 10 s on 4 vCPUs (AMD EPYC).", "r²SCAN single point, 12 runs (10 atoms): from 18 s (256 k-points, light settings) to 86 s (256 k-points, spin-polarised, light settings) on 4 vCPUs (AMD EPYC), summing to 9.2 min.", "r²SCAN single point, 6 runs (20 atoms, 128 k-points, spin-polarised, light settings): 19 to 79 s each on 16 vCPUs (AMD EPYC), summing to 3.4 min.", "r²SCAN relaxation (10 atoms, 144 k-points, 4 steps): 10 s on 16 vCPUs (AMD EPYC).", "r²SCAN single point with band energies (10 atoms, 256 k-points, bands at 100 k-points): 12 s on 16 vCPUs (AMD EPYC).", "Together these used 97 vCPU-minutes."]}}